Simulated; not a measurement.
{"formula": "Mg14CoNi", "space_group": "Amm2", "property": "relaxed structure and formation energy", "method": {"name": "r²SCAN", "program": "dft", "known_error": "On magnetic metals in our tests, it missed measured formation enthalpies by 0.08 eV per atom and volumes by 2% on average. Its competing phases and elements may have used any of our builds. Put on one zero, their energies agreed within 0.13 meV per atom in nine of ten, but about one magnetic run in fifty ended in another state."}, "notes": ["A learned potential took the relaxation's first steps, and DFT finished it. No distortion of lower symmetry was looked for, except any that an order of spins or orbitals brings, so the crystal may be unstable against one.", "The hull is built from a list of measured and predicted phases of these elements, in the same method. Most of those were relaxed by a learned potential and then loosely by DFT, which in a few left the potential's cell as it was.", "In our tests the cohesive energies of 22 transition metals missed by 0.4 eV per atom on average, and a compound carries its elements' errors in proportion.", "The states at the Fermi level are averaged over about 0.1 eV.", "A label such as Mg1 counts that element's sites, in the structure's order.", "The formation energy is relative to hcp Mg, ferromagnetic fcc Co (lower in r²SCAN than its usual form) and ferromagnetic fcc Ni.", "r²SCAN puts the magnetic metals Cr, Fe and Co too low in energy beside many of their compounds, so one that has been made can seem unstable, most of all where that element is among its competing phases. In our tests, the formation energies of CoSb, Co₂P, Zr₂Co, HfCo₂, FeGe, FeSi and Cr₃Si lay about 0.1 to 0.2 eV per atom above measured ones, but those of Pt's alloys with Cr or Fe (CrPt₃, FePt, FePt₃ and Fe₃Pt) lay about as far below.", "r²SCAN can give a metal moments that are too large, or that the real one lacks, and can choose the wrong order."], "caution": "Some of these results are doubtful; see the notes after them.", "structure": {"cell": {"a": 9.55, "b": 7.019, "c": 9.593}, "sites": [["Mg", "2a", 0, 0, 0], ["Mg", "2a", 0, 0, 0.4869], ["Mg", "4c", 0.2431, 0, 0.2446], ["Mg", "4c", 0.2637, 0, 0.7355], ["Mg", "4d", 0, 0.2345, 0.7436], ["Mg", "4e", 0.5, 0.2645, 0.7358], ["Mg", "8f", 0.2868, 0.2417, 0.9885], ["Co", "2b", 0.5, 0, 0.4897], ["Ni", "2b", 0.5, 0, -0.0328]], "relaxed_in": "r²SCAN", "before_relaxation": {"source": "a calculated one from the Alexandria database", "space_group": "Amm2", "cell": {"a": 9.764, "b": 6.345, "c": 10.649}, "sites": [["Mg", "2a", 0, 0, 0], ["Mg", "2a", 0, 0, 0.4994], ["Mg", "4c", 0.2523, 0, 0.1727], ["Mg", "4c", 0.2532, 0, 0.6708], ["Mg", "4d", 0, 0.2493, 0.7558], ["Mg", "4e", 0.5, 0.2494, 0.7193], ["Mg", "8f", 0.2963, 0.2499, 0.9318], ["Co", "2b", 0.5, 0, 0.5142], ["Ni", "2b", 0.5, 0, 0.0167]]}}, "values": {"formation_energy_eV_per_atom": 0.068, "energy_above_hull_meV_per_atom": 91, "cohesive_energy_eV_per_atom": 2.02, "band_gap_eV": 0.0, "states_at_fermi_level_per_eV_per_atom": 0.33, "unenhanced_sommerfeld_coefficient_mJ_per_K2_per_mol_of_atoms": 0.77, "density_g_per_cm3": 2.37, "volume_Å3_per_atom": 20.09, "magnetic_order": "ferromagnetic", "kind_of_order_is_decided_in_this_method": true, "net_moment_μB_per_formula_unit": 1.55, "dimensions_of_bonding": 3, "is_polar": true, "nearest_neighbours_Å": {"Mg–Ni": 2.66, "Mg–Co": 2.73, "Mg–Mg": 2.92}, "neighbours": {"Mg1 and Mg2": "14 Mg at 2.96 to 3.57 Å", "Mg3": "10 Mg at 2.96 to 3.30 Å and 1 Co at 3.40 Å", "Mg4": "12 Mg (8 at 2.92 to 3.01 and 4 at 3.47 to 3.57 Å), 1 Ni at 3.17 Å and 1 Co at 3.26 Å", "Mg5": "9 Mg at 2.96 to 3.29 Å", "Mg6": "2 Ni at 2.89 and 3.06 Å, 9 Mg at 2.92 to 3.31 Å and 2 Co at 2.94 and 3.00 Å", "Mg7": "1 Ni at 2.66 Å, 1 Co at 2.73 Å and 8 Mg at 2.97 to 3.28 Å", "Co": "12 Mg at 2.73 to 3.40 Å", "Ni": "10 Mg at 2.66 to 3.17 Å"}, "shortest_distances_of_other_pairs_Å": {"Co–Ni": 3.52}, "lowest_mixture_of_other_formulas": [{"formula": "Mg", "share_of_atoms": 0.75}, {"formula": "Mg2Ni", "space_group": "P6_222", "share_of_atoms": 0.188, "formation_energy_eV_per_atom": -0.123, "structure_is_from": "the Materials Project"}, {"formula": "Co", "share_of_atoms": 0.062}], "energy_above_that_mixture_meV_per_atom": 91}, "notes_on_the_results": {"notes": ["The crystal's relaxation moved far from the starting structure.", "Learned potentials relaxed some other structures of this formula and put them higher, and DFT didn't calculate them, so one may still be lower."]}, "run_times": {"relaxation_and_ground_state": ["The learned potential PET-OMat, first guess at the structure, which DFT may not use (16 atoms): 8 s on 4 vCPUs (Intel Xeon).", "r²SCAN single point, 2 runs (16 atoms): 30 s (32 k-points, spin-polarised) and 54 s (108 k-points, light settings) on 4 vCPUs.", "r²SCAN single point, 20 runs (spin-polarised): from 11 s (16 atoms, 96 k-points, light settings) to 6.3 min (32 atoms, 384 k-points) on 16 vCPUs, summing to 34 min.", "r²SCAN relaxation, 8 runs (spin-polarised): from 57 s (16 atoms, 120 k-points, 6 steps) to 10 min (32 atoms, 320 k-points, 4 steps) on 16 vCPUs (Intel Xeon), summing to 47 min.", "r²SCAN relaxation, 2 runs (32 atoms, spin-polarised): 96 min (72 k-points, 10 steps) and 2.5 h (60 k-points, 17 steps) on 32 vCPUs (Intel Xeon).", "r²SCAN relaxation, out of memory (32 atoms, 352 k-points, spin-polarised): 13 s on 32 vCPUs (Intel Xeon).", "r²SCAN single point (32 atoms, 350 k-points, spin-polarised): 74 min on 32 vCPUs (Intel Xeon).", "r²SCAN single point with band energies (16 atoms, 768 k-points, bands at 178 k-points, spin-polarised): 2.7 min on 16 vCPUs (Intel Xeon).", "Together these used 192 vCPU-hours."]}}